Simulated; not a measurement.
{"formula": "ZrNbTe4", "space_group": "P2/m", "property": "band gap", "method": {"name": "HSE06, without phonons or spin–orbit coupling", "program": "dft", "known_error": "In our tests HSE06 left no gap in two magnets that are measured to have one of about 1 eV or more."}, "notes": ["The calculation keeps the crystal's symmetry, so it could miss a gap that needs orbitals or charges to order, or atoms to pair.", "Spin–orbit coupling, which is left out, can open a gap in a partly filled 4d or 5d shell.", "An atomic sphere holds only a third to three quarters of a 4d or 5d ion's spin."], "caution": "Some of these results are doubtful; see the notes after them.", "values": {"band_gap_eV": 0.0, "sizes_of_the_largest_moments_within_atomic_spheres_μB": {"Nb": 0.7}}, "structure": {"cell": {"a": 6.639, "b": 3.825, "c": 6.776, "beta": 89.92}, "sites": [["Zr", "1a", 0, 0, 0], ["Nb", "1e", 0.5, 0.5, 0], ["Te", "2m", 0.3402, 0, 0.7367], ["Te", "2n", 0.1733, 0.5, 0.2682]], "relaxed_in": "r²SCAN+rVV10", "starting_structure": "a calculated one from the Alexandria database"}, "ground_state": {"method": "r²SCAN+rVV10", "program": "dft", "energy_above_hull_meV_per_atom": 45, "band_gap_eV": 0.0, "band_gap_with_spin_orbit_eV": 0.0, "magnetic_order": "ferromagnetic", "kind_of_order_is_decided_in_this_method": false}, "notes_on_the_results": {"notes": ["Neither spin has a gap at the Fermi level in HSE06.", "HSE06's result is from a start with a U on the d or f orbitals (but none in the result), which ends 3 meV per atom below the usual start, with no atom moved.", "HSE06's run for the gap ends with other moments than the ground state's: the net moment per formula unit goes from 0.26 to 0.92 μB.", "The remaining notes are on the crystal's structure and ground state.", "The magnetic order is undecided, since the lowest states are too close to rank with confidence. DFT often gives a metal weak moments that the real one lacks, so this one's may not be real."]}, "run_times": {"this_property": ["HSE06 single point with band energies, 2 runs (6 atoms, 105 k-points, bands at 12 k-points, spin-polarised): 44 to 60 s each on 16 vCPUs (AMD EPYC).", "PBEsol+U single point, 4 runs (6 atoms, 18 k-points, spin-polarised): 8 to 9 s each on 4 vCPUs (AMD EPYC), summing to 34 s.", "PBEsol+U search for the lowest filling of the orbitals (6 atoms, 18 k-points, spin-polarised, light settings): 27 s on 4 vCPUs (AMD EPYC).", "HSE06 single point (6 atoms, 105 k-points, spin-polarised): 50 s on 16 vCPUs (AMD EPYC).", "Together these used 45 vCPU-minutes."]}}